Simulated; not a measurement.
{"fragment": "Ti(N(CH3)2)2", "formula": "TiC4H12N2", "face": "Ti₅Si₃(0001)", "about": "Part of a network of reactions for the thermal atomic layer deposition of Ti5Si3 on itself. The slab was cut from the crystal at rev-vdW-DF2's lattice (a = 7.444, c = 5.105 Å), and is 7.7 Å thick, with its lowest 53% of atoms held and Si and Ti outermost. In rev-vdW-DF2 it had the lowest surface energy of 13 endings of 3 low-index faces that aren't polar, each in its smallest cell, at chemical potentials midway between those of the film's equilibria with its two neighbouring solids. It's a magnet in rev-vdW-DF2, with up to 0.3 μB on an atom, and the learned potentials that proposed its structures take no spin. In rev-vdW-DF2's tests of this slab with Cl, CO and an adatom, a finer k-mesh than the energies' moved an energy of adsorption by up to 0.005 eV (0.2%), and more held layers by 0.08 eV (3.8%), where the percentages are of those energies' mean size. The moments lie in the slab's held underside, and the calculated crystal has none. They vary by a few μB a cell with the method and the k-mesh, at little cost in energy. r²SCAN+rVV10 would make the clean slab a stronger magnet, and 10 meV an atom lower than without spin, but that state isn't used.", "method": "Plane-wave PAW DFT. rev-vdW-DF2 made the structures and vibrations, from starts that learned potentials proposed, and r²SCAN+rVV10, optB88-vdW and RPBE are single points on those structures. optB88-vdW is close kin to rev-vdW-DF2, so their agreement shows little, and RPBE has no dispersion, so it binds large fragments too weakly. A star marks what is adsorbed. Each fragment is alone in its cell on a clean face, where a film that grows is crowded and rough. Energies are electronic, with no zero-point energy unless they say so. The slab is Ti54Si36, with its lowest 48 atoms held, in a cell of 1.44 nm² by 25 Å, with a dipole correction. Its k-mesh is 2×2 shifted for structures and 3×3 shifted for energies, which are extrapolated from a Gaussian smearing of 0.2 eV. Each energy had a search for lower electronic states. rev-vdW-DF2's also tested for a magnet, and the other methods have spin only where it found one. Free molecules and solids were relaxed in rev-vdW-DF2 too, in cells and meshes of their own, and each method has one cutoff for them and the slab. Atoms count as bonded within 1.22 times the sum of their covalent radii plus 0.1 Å, and hollows of different stacking aren't told apart. Wavenumbers are with the slab held still, so by the reduced mass the stretch of a bond to one of its atoms is too low, by up to about half where that atom is much the lighter.", "search": "The learned potential PET-MAD relaxed 112 starts, which were made by docking it at random sites. It then tried 96 changes to the lowest. Another learned potential relaxed 144 more starts. DFT relaxed 5 of the proposed structures.", "known_errors": ["Against 9 binding energies of H, O and small molecules on Ru, Rh and Ir, derived from measurements, the mean absolute error was 0.33 eV (29% of the mean size) in rev-vdW-DF2, 0.49 (43%) in r²SCAN+rVV10, 0.33 (29%) in optB88-vdW and 0.29 (25%) in RPBE. In rev-vdW-DF2, all of them were too strong. RPBE's error is mostly that of NH₃ and two alkanes, which it binds too weakly or not at all. In rev-vdW-DF2, 7 differences between them of over 0.2 eV (0.61 on average) were 25% off, and 100% had the right sign. So rev-vdW-DF2 missed our pass mark (0.2 eV and 25%, with differences under 50% off and 85% right in sign). Trends between faces are barely tested. No measured case had a halogen, a precursor or a large ligand, or was on Mo or a compound.", "In all 26 whole reactions that were checked against tabulated enthalpies (of metal halides, carbonyls and RuO₄), all four methods put the way from the gaseous precursor to the film too far uphill, by a mean 1.6 to 1.9 eV a molecule (47% to 57% of the mean size). Their spread doesn't show this error, and how it's shared among the steps is unknown.", "A random 75 early fragments were searched again, about three times as hard and from another seed. In rev-vdW-DF2 that found a state over 0.1 eV lower (3% of a mean formation energy) in 6 of them, by at most 0.8 eV. The larger ones among them had had about 50 to 65 starts on PET-MAD, where later ones have 112."], "formation_energy_eV": {"reaction": "Ti(solid) + 4 CH4(g) + 2 NH3(g) → Ti(N(CH3)2)2* + 5 H2(g)", "rev-vdW-DF2": 0.47, "r²SCAN+rVV10": 0.77, "optB88-vdW": 0.37, "RPBE": 2.92, "range": "2.55 eV, 225% of their mean size (0.40 eV without RPBE)", "signs": "agree"}, "in_rev-vdW-DF2": {"bonded": "Ti to 3 Si and 3 Ti; C to 1 Ti; H to 1 Ti; N to 1 Ti (×2)", "bonds_to_the_slab_Å": {"Ti1–Si(s)": [2.54, 2.77, 2.87], "Ti1–Ti(s)": [2.62, 2.9, 2.95], "C2–Ti(s)": [2.49], "H3–Ti(s)": [2.01], "N6–Ti(s)": [2.19], "N15–Ti(s)": [2.16]}, "own_bonds_Å": {"C2–H3": 1.23, "Ti1–N6": 2.11, "C2–N6": 1.43, "N6–C7": 1.48, "Ti1–N15": 2.13, "C11–N15": 1.48, "N15–C16": 1.48}, "bader_charge_e": -0.03, "bader_charges_e": {"Ti1": 1.3, "C2": 0.27, "N6": -1.16, "C7": 0.29, "C11": 0.29, "N15": -1.18, "C16": 0.29}, "work_function_eV": {"clean": 4.54, "with_it": 3.65}, "d_band_centre_of_the_bonded_atoms_when_clean_eV": 1.04, "moment_of_the_cell_μB": {"clean": 2.07, "with_it": 3.67}, "largest_move_of_a_slab_atom_Å": 0.32, "wavenumbers_cm-1": "75 89 92 110 122 144 163 183 202 212 224 239 256 263 285 319 354 360 472 484 522 873 884 1006 1017 1063 1072 1079 1091 1110 1115 1170 1188 1290 1376 1384 1384 1401 1407 1422 1424 1431 1436 1442 1447 1685 2855 2859 2879 2895 2902 2920 2956 2968 2983 2997 3005", "poses_and_their_eV_above_it_on_the_structures_mesh": [["Ti to 3 Si and 3 Ti; C to 1 Ti; H to 1 Ti; N to 1 Ti (×2)", 0.0], ["Ti to 3 Si and 3 Ti; N to 1 Ti (×2); C to 1 Ti; H to 1 Ti", 0.01], ["Ti to 3 Si and 3 Ti; N to 1 Ti (×2)", 0.05], ["Ti to 3 Si and 3 Ti; C to 1 Ti (×2); H to 1 Ti (×2); N to 1 Ti (×2)", 0.1]], "structure_Å": "Ti1 0.00 0.00 1.31; C2 1.59 2.69 2.11; H3 2.07 3.18 1.09; H4 0.61 3.20 2.23; H5 2.31 3.07 2.84; N6 1.52 1.26 2.07; C7 2.43 0.62 3.05; H8 2.39 -0.47 2.93; H9 3.47 0.93 2.89; H10 2.12 0.87 4.08; C11 -1.92 1.84 2.83; H12 -1.24 1.84 3.71; H13 -1.62 2.65 2.15; H14 -2.94 2.07 3.20; N15 -1.89 0.54 2.14; C16 -2.42 -0.47 3.09; H17 -2.32 -1.48 2.69; H18 -3.50 -0.29 3.28; H19 -1.90 -0.41 4.06; Ti(s) 0.03 -0.40 -1.28; Ti(s) 2.10 1.50 -0.02; Ti(s) -2.63 0.59 0.11; Si(s) 2.13 -1.22 0.03; Si(s) -1.77 -1.81 -0.04; Si(s) -0.41 1.90 -0.31"}, "doubts": ["Some of these results are doubtful; see the notes after them."], "notes_on_the_results": {"doubts": ["It has no spin in r²SCAN+rVV10, which would make the slab a stronger magnet. Its energy includes rev-vdW-DF2's change with spin less the clean slab's, of -0.04 eV.", "It had the program's warning on its electronic state: unconfirmed state."]}, "run_times": ["a search for a fragment's poses with the learned potential PET-MAD (109 atoms): 948 s on 16 vCPUs (Intel Xeon).", "relaxations with a learned potential, and not DFT (109 atoms): 35 s on one shared H100.", "rev-vdW-DF2 relaxation of a slab, 6 runs (90 to 109 atoms): 360 to 1,540 s each on 16 vCPUs (AMD EPYC, Intel Xeon).", "rev-vdW-DF2 single point on a slab, with a search for lower electronic states, 4 runs (90 to 109 atoms): 38 to 9,352 s each on 16 vCPUs (AMD EPYC, Intel Xeon).", "r²SCAN+rVV10 single point on a slab, with a search for lower electronic states, 2 runs (90 to 109 atoms): 334 to 456 s each on 16 vCPUs (Intel Xeon).", "optB88-vdW single point on a slab, with a search for lower electronic states (90 atoms): 889 s on 16 vCPUs (AMD EPYC).", "RPBE single point on a slab, with a search for lower electronic states (90 atoms): 1,175 s on 16 vCPUs (AMD EPYC).", "rev-vdW-DF2 single point on a slab, with a search for lower electronic states (109 atoms): 1,637 s on 32 vCPUs (Intel Xeon).", "rev-vdW-DF2 force constants of an adsorbate by finite differences in the DFT code, 4 runs (109 atoms): 1,166 to 1,844 s each on 16 vCPUs (AMD EPYC).", "optB88-vdW single point on a slab, with a search for lower electronic states (109 atoms): 684 s on 32 vCPUs (Intel Xeon).", "RPBE single point on a slab, with a search for lower electronic states (109 atoms): 513 s on 32 vCPUs (Intel Xeon)."]}